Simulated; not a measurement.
{"formula": "CrP3O9", "space_group": "P-6c2", "property": "effective masses", "method": {"name": "r²SCAN+U without spin–orbit coupling or phonons, as the bare bands' conductivity masses, averaged over each edge's carriers at 300 K", "program": "The DFT code and BoltzTraP2 26.3.1"}, "notes": ["A carrier's mass is the harmonic mean over directions.", "The distance to the next band is the least at one k-point, among the states within 0.1 eV of the edge.", "The moments are held in their order, which a real crystal may have lost at 300 K. Another order, even of nearly the same energy, can halve or double a heavy mass.", "Values are capped at 50 mₑ. A heavier mass is only rough, and the interpolation's noise can make it far too light.", "These masses can depend strongly on the U, and with the same U two codes differed by a quarter in one of our tests. Real carriers in such a crystal may hop as small polarons, which are left out.", "The remaining notes are on the crystal's structure and ground state.", "In our tests on oxides, the gap in r²SCAN with a U missed measured ones by 0.5 eV on average, and was about as often too wide as too narrow.", "r²SCAN+U can choose the wrong magnetic order, or give one to a crystal that really has none."], "caution": "Some of these results are doubtful; see the notes after them.", "values": {"electron_mass_mₑ": 31, "electron_masses_by_direction_mₑ": {"in the ab plane": "over 50", "along c": 14}, "electron_density_of_states_mass_mₑ": 20, "effective_density_of_conduction_states_at_300_K_per_cm3": 2.3e+21, "distance_to_the_next_conduction_band_of_its_spin_eV": 0.0, "hole_mass_mₑ": 16, "hole_masses_by_direction_mₑ": {"in the ab plane": "over 50", "along c": 6.3}, "hole_density_of_states_mass_mₑ": 20, "effective_density_of_valence_states_at_300_K_per_cm3": 2.3e+21, "distance_to_the_next_valence_band_of_its_spin_eV": 0.0}, "structure": {"cell": {"a": 6.527, "c": 9.551}, "sites": [["Cr", "2a", 0, 0, 0], ["P", "6k", 0.1097, 0.3793, 0.25], ["O", "6k", 0.0902, 0.6118, 0.25], ["O", "12l", 0.0046, 0.2512, 0.1168]], "relaxed_in": "r²SCAN+U (U = 1 eV on Cr)", "starting_structure": "a calculated one from the Materials Project"}, "ground_state": {"method": "r²SCAN+U", "program": "dft", "energy_above_hull_meV_per_atom": 19, "magnetic_order": "antiferromagnetic"}, "notes_on_the_results": {"notes": ["Electrons: 81 mₑ in the ab plane and 14.1 along c, with a harmonic mean of 31.4. Their density-of-states mass, with all bands and valleys, is 20.4 mₑ. At the edge's own wavevector, the next band of its spin lies 0.02 eV higher. Among the states within 0.1 eV of the edge, that vertical distance falls to zero.", "Holes: 59 mₑ in the ab plane and 6.27 along c, with a harmonic mean of 15.5. Their density-of-states mass, with all bands and valleys, is 20.1 mₑ. At the edge's own wavevector, the next band of its spin lies 0.01 eV lower. Among the states within 0.1 eV of the edge, that vertical distance falls to zero.", "The magnetic cell is twice as large as the crystal's primitive cell. That folds the bands, so the next band can be the same one, brought from another wavevector.", "The remaining notes are on the crystal's structure and ground state.", "The crystal lies 19 meV per atom above another structure of this formula, a measured one (COD 2106239) in space group P2_1/c."], "on_the_method": {"known_error": "We have no test on magnets or on bands as narrow as its electrons' and holes', whose masses depend strongly on the functional and the U, and whose real carriers often hop as small polarons."}}, "run_times": {"this_property": ["r²SCAN+U single point with band energies, 8 runs (52 atoms, 72 k-points, spin-polarised): from 39 s (bands at 2 k-points) to 15 min (bands at 160 k-points) on 16 vCPUs, summing to 40 min.", "BoltzTraP2, band interpolation and Boltzmann transport (52 atoms, 20 bands, 139 irreducible k-points): 5 s on 4 vCPUs (Intel Xeon).", "Together these used 11 vCPU-hours."]}}